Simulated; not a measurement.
{"series": "Ions by the loss of NCO from Mg(NCO)X, in the gas", "what_changes": "the ligand X", "about": "These values are gathered from the members' own records, and the series may have further members that aren't given here. A pair of members is compared in the methods that have both. The methods disagree on it if two put it in opposite orders, each by more than any stated margin, and it's otherwise too close to tell if one is within that margin. Signs are counted likewise. A percentage is null where the mean size is within the margin. Agreement between methods doesn't show that they're right.", "quantities": [{"quantity": "the threshold at 0 K of dissociative attachment, with the electron on what is lost, in eV", "methods_and_checks": ["A threshold is the least energy that an electron has to bring for the parts at rest, with no barrier or resonance calculated, and a negative one means that the step gives out energy. Single points in PySCF, in a triple-zeta basis with diffuse functions (quadruple zeta for CCSD(T)), on ωB97X-D3(BJ) structures, with a shared spin–orbit shift and, unless the value is vertical, zero-point energy. A member may never have been made. Each ion has the lowest form that any start reached. Other isomers weren't searched for, and may lie lower. Thresholds of attachment aren't checked against measurements."], "members": [{"member": "e⁻ + MgCp(NCO) → MgCp + NCO⁻ (X = Cp)", "ωB97M-V": 1.44, "PBE0-D3(BJ)": 1.31, "r²SCAN-D4": 1.35, "B2GP-PLYP-D3(BJ)": 1.38, "CCSD(T)": 1.35}, {"member": "e⁻ + MgCl(NCO) → MgCl + NCO⁻ (X = Cl)", "ωB97M-V": 1.27, "PBE0-D3(BJ)": 1.16, "r²SCAN-D4": 1.2, "B2GP-PLYP-D3(BJ)": 1.2, "CCSD(T)": 1.21}, {"member": "e⁻ + Mg(NCO)2 → Mg(NCO) + NCO⁻ (X = NCO, isocyanato)", "ωB97M-V": 1.3, "PBE0-D3(BJ)": 1.18, "r²SCAN-D4": 1.22, "B2GP-PLYP-D3(BJ)": 1.22, "CCSD(T)": 1.24}], "agreement": {"margin": 0.05, "all methods": {"on_each_member's_sign": {"agree": 3, "disagree": 0}, "on_each_pair's_order": {"agree": 2, "disagree": 0, "too_close_to_tell": 1}}, "PBE0-D3(BJ) against ωB97M-V": {"on_each_member's_sign": {"agree": 3, "disagree": 0}, "on_each_pair's_order": {"agree": 2, "disagree": 0, "too_close_to_tell": 1}, "mean_difference": -0.12, "mean_absolute_difference_as_percent_of_the_mean_size": 9.0, "mean_absolute_difference_in_changes_between_members_as_percent_of_their_mean_size": 11.8}, "r²SCAN-D4 against ωB97M-V": {"on_each_member's_sign": {"agree": 3, "disagree": 0}, "on_each_pair's_order": {"agree": 2, "disagree": 0, "too_close_to_tell": 1}, "mean_difference": -0.08, "mean_absolute_difference_as_percent_of_the_mean_size": 6.0, "mean_absolute_difference_in_changes_between_members_as_percent_of_their_mean_size": 11.8}, "B2GP-PLYP-D3(BJ) against ωB97M-V": {"on_each_member's_sign": {"agree": 3, "disagree": 0}, "on_each_pair's_order": {"agree": 2, "disagree": 0, "too_close_to_tell": 1}, "mean_difference": -0.07, "mean_absolute_difference_as_percent_of_the_mean_size": 5.2, "mean_absolute_difference_in_changes_between_members_as_percent_of_their_mean_size": 11.8}, "CCSD(T) against ωB97M-V": {"on_each_member's_sign": {"agree": 3, "disagree": 0}, "on_each_pair's_order": {"agree": 2, "disagree": 0, "too_close_to_tell": 1}, "mean_difference": -0.07, "mean_absolute_difference_as_percent_of_the_mean_size": 5.2, "mean_absolute_difference_in_changes_between_members_as_percent_of_their_mean_size": 17.6}}}, {"quantity": "the threshold at 0 K of dissociative ionisation, in eV", "methods_and_checks": ["A threshold is the least energy that an electron has to bring for the parts at rest, with no barrier or resonance calculated, and a negative one means that the step gives out energy. Single points in PySCF, in a triple-zeta basis with diffuse functions (quadruple zeta for CCSD(T)), on ωB97X-D3(BJ) structures, with a shared spin–orbit shift and, unless the value is vertical, zero-point energy. A member may never have been made. Each ion has the lowest form that any start reached. Other isomers weren't searched for, and may lie lower. The check that follows covers only the members that are marked as within it. On 16 measured thresholds of dissociative ionisation (of halomethanes, three hydrides and three carbonyls), ωB97M-V is off by a mean of 0.25 eV (2.1%), which passes the limit of 3% that was set beforehand, as do its trends."], "members": [{"member": "e⁻ + MgCp(NCO) → MgCp⁺ + NCO + 2 e⁻ (X = Cp)", "ωB97M-V": 11.36, "PBE0-D3(BJ)": 11.35, "r²SCAN-D4": 11.32, "B2GP-PLYP-D3(BJ)": 11.55, "CCSD(T)": 11.51}, {"member": "e⁻ + MgCl(NCO) → MgCl⁺ + NCO + 2 e⁻ (X = Cl)", "ωB97M-V": 12.38, "PBE0-D3(BJ)": 12.39, "r²SCAN-D4": 12.34, "B2GP-PLYP-D3(BJ)": 12.55, "CCSD(T)": 12.49}, {"member": "e⁻ + Mg(NCO)2 → Mg(NCO)⁺ + NCO + 2 e⁻ (X = NCO, isocyanato)", "ωB97M-V": 12.47, "PBE0-D3(BJ)": 12.48, "r²SCAN-D4": 12.4, "B2GP-PLYP-D3(BJ)": 12.64, "CCSD(T)": 12.58}], "agreement": {"margin": 0.05, "all methods": {"on_each_member's_sign": {"agree": 3, "disagree": 0}, "on_each_pair's_order": {"agree": 3, "disagree": 0}}, "PBE0-D3(BJ) against ωB97M-V": {"on_each_member's_sign": {"agree": 3, "disagree": 0}, "on_each_pair's_order": {"agree": 3, "disagree": 0}, "mean_difference": 0.00333, "mean_absolute_difference_as_percent_of_the_mean_size": 0.1, "mean_absolute_difference_in_changes_between_members_as_percent_of_their_mean_size": 1.8}, "r²SCAN-D4 against ωB97M-V": {"on_each_member's_sign": {"agree": 3, "disagree": 0}, "on_each_pair's_order": {"agree": 3, "disagree": 0}, "mean_difference": -0.05, "mean_absolute_difference_as_percent_of_the_mean_size": 0.4, "mean_absolute_difference_in_changes_between_members_as_percent_of_their_mean_size": 2.7}, "B2GP-PLYP-D3(BJ) against ωB97M-V": {"on_each_member's_sign": {"agree": 3, "disagree": 0}, "on_each_pair's_order": {"agree": 3, "disagree": 0}, "mean_difference": 0.177, "mean_absolute_difference_as_percent_of_the_mean_size": 1.5, "mean_absolute_difference_in_changes_between_members_as_percent_of_their_mean_size": 1.8}, "CCSD(T) against ωB97M-V": {"on_each_member's_sign": {"agree": 3, "disagree": 0}, "on_each_pair's_order": {"agree": 3, "disagree": 0}, "mean_difference": 0.123, "mean_absolute_difference_as_percent_of_the_mean_size": 1.0, "mean_absolute_difference_in_changes_between_members_as_percent_of_their_mean_size": 3.6}}}, {"quantity": "the threshold at 0 K of dissociative attachment, with the electron on what remains, in eV", "methods_and_checks": ["A threshold is the least energy that an electron has to bring for the parts at rest, with no barrier or resonance calculated, and a negative one means that the step gives out energy. Single points in PySCF, in a triple-zeta basis with diffuse functions (quadruple zeta for CCSD(T)), on ωB97X-D3(BJ) structures, with a shared spin–orbit shift and, unless the value is vertical, zero-point energy. A member may never have been made. Each ion has the lowest form that any start reached. Other isomers weren't searched for, and may lie lower. Thresholds of attachment aren't checked against measurements."], "members": [{"member": "e⁻ + MgCp(NCO) → MgCp⁻ + NCO (X = Cp)", "ωB97M-V": 3.88, "PBE0-D3(BJ)": 3.82, "r²SCAN-D4": 3.96, "B2GP-PLYP-D3(BJ)": 4.04, "CCSD(T)": 3.99}, {"member": "e⁻ + MgCl(NCO) → MgCl⁻ + NCO (X = Cl)", "ωB97M-V": 3.13, "PBE0-D3(BJ)": 3.06, "r²SCAN-D4": 3.16, "B2GP-PLYP-D3(BJ)": 3.32, "CCSD(T)": 3.2}, {"member": "e⁻ + Mg(NCO)2 → Mg(NCO)⁻ + NCO (X = NCO, isocyanato)", "ωB97M-V": 3.1, "PBE0-D3(BJ)": 3.02, "r²SCAN-D4": 3.12, "B2GP-PLYP-D3(BJ)": 3.27, "CCSD(T)": 3.13}], "agreement": {"margin": 0.05, "all methods": {"on_each_member's_sign": {"agree": 3, "disagree": 0}, "on_each_pair's_order": {"agree": 2, "disagree": 0, "too_close_to_tell": 1}}, "PBE0-D3(BJ) against ωB97M-V": {"on_each_member's_sign": {"agree": 3, "disagree": 0}, "on_each_pair's_order": {"agree": 2, "disagree": 0, "too_close_to_tell": 1}, "mean_difference": -0.07, "mean_absolute_difference_as_percent_of_the_mean_size": 2.1, "mean_absolute_difference_in_changes_between_members_as_percent_of_their_mean_size": 2.6}, "r²SCAN-D4 against ωB97M-V": {"on_each_member's_sign": {"agree": 3, "disagree": 0}, "on_each_pair's_order": {"agree": 2, "disagree": 0, "too_close_to_tell": 1}, "mean_difference": 0.0433, "mean_absolute_difference_as_percent_of_the_mean_size": 1.3, "mean_absolute_difference_in_changes_between_members_as_percent_of_their_mean_size": 7.7}, "B2GP-PLYP-D3(BJ) against ωB97M-V": {"on_each_member's_sign": {"agree": 3, "disagree": 0}, "on_each_pair's_order": {"agree": 2, "disagree": 0, "too_close_to_tell": 1}, "mean_difference": 0.173, "mean_absolute_difference_as_percent_of_the_mean_size": 5.1, "mean_absolute_difference_in_changes_between_members_as_percent_of_their_mean_size": 3.8}, "CCSD(T) against ωB97M-V": {"on_each_member's_sign": {"agree": 3, "disagree": 0}, "on_each_pair's_order": {"agree": 2, "disagree": 0, "too_close_to_tell": 1}, "mean_difference": 0.07, "mean_absolute_difference_as_percent_of_the_mean_size": 2.1, "mean_absolute_difference_in_changes_between_members_as_percent_of_their_mean_size": 10.3}}}]}